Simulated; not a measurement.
{"series": "Reduction of Ti(IV) with 2 × chloride, at a net charge of q, to Ti(III), with no proton", "what_changes": "the net charge q, by protons", "about": "These values are gathered from the members' own records, and the series may have further members that aren't given here. A pair of members is compared in the methods that have both. The methods disagree on it if two put it in opposite orders, each by more than any stated margin, and it's otherwise too close to tell if one is within that margin. Signs are counted likewise. A percentage is null where the mean size is within the margin. Agreement between methods doesn't show that they're right.", "quantities": [{"quantity": "standard potential against the hydrogen electrode, in V, with 12 outer waters", "methods_and_checks": ["Single points in def2-TZVPD and SMD water, with any CCSD(T) in a local approximation (DLPNO) and near its basis limit, on B3LYP-D4's structures and vibrations of the lowest forms that a learned potential proposed, at 25 °C. Any CCSD(T) has ωB97M-V's outer waters. All methods share their arrangements, which scatter by about 6 kJ/mol a solute, so small differences between members may be chance. Against 76 potentials that were measured, or follow from measured constants, ωB97M-V's values with 12 outer waters were 0.20 V off on average (34% of their mean size), with a mean error of +0.12. The other methods' average misses were: PBE0-D3(BJ) 0.19, r²SCAN-D4 0.31, CCSD(T) 0.08 (on 12). Between like-charged cases that differ only in the ion or the ligand, the 104 changes were off by 35% of their measured mean size, and 96% of the 83 of 0.2 V or more had the right sign. Within one oxidation state, the 46 changes were off by 14% of their measured mean size, and 100% of the 35 of 0.2 V or more had the right sign. The check of ωB97M-V, whose marks were 0.3 V, 50% and 85%, was passed."], "members": [{"member": "q = +2", "note": "[TiCl₂(H₂O)₄]²⁺ + e⁻ ⇌ [TiCl₂(H₂O)₄]⁺.", "ωB97M-V": 1.08, "PBE0-D3(BJ)": 0.84, "r²SCAN-D4": 0.26}, {"member": "q = 0", "note": "[TiOCl₂(H₂O)₃] + e⁻ ⇌ [TiCl₂(OH)₂(H₂O)₂]⁻. Its record lists a doubt.", "ωB97M-V": -0.29, "PBE0-D3(BJ)": -0.36, "r²SCAN-D4": -0.8}, {"member": "q = −1", "note": "[TiOCl₂(OH)(H₂O)₂]⁻ + e⁻ ⇌ [TiCl₂(OH)₃(H₂O)]²⁻.", "ωB97M-V": -0.5, "PBE0-D3(BJ)": -0.62, "r²SCAN-D4": -1.01}], "agreement": {"margin": 0.05, "all methods": {"on_each_member's_sign": {"agree": 3, "disagree": 0}, "on_each_pair's_order": {"agree": 3, "disagree": 0}}, "PBE0-D3(BJ) against ωB97M-V": {"on_each_member's_sign": {"agree": 3, "disagree": 0}, "on_each_pair's_order": {"agree": 3, "disagree": 0}, "mean_difference": -0.143, "mean_absolute_difference_as_percent_of_the_mean_size": 23.0, "mean_absolute_difference_in_changes_between_members_as_percent_of_their_mean_size": 10.8}, "r²SCAN-D4 against ωB97M-V": {"on_each_member's_sign": {"agree": 3, "disagree": 0}, "on_each_pair's_order": {"agree": 3, "disagree": 0}, "mean_difference": -0.613, "mean_absolute_difference_as_percent_of_the_mean_size": 98.4, "mean_absolute_difference_in_changes_between_members_as_percent_of_their_mean_size": 19.6}}}, {"quantity": "standard potential against the hydrogen electrode, in V, with no outer waters", "methods_and_checks": ["Single points in def2-TZVPD and SMD water, with any CCSD(T) in a local approximation (DLPNO) and near its basis limit, on B3LYP-D4's structures and vibrations of the lowest forms that a learned potential proposed, at 25 °C. Each species' form was chosen by ωB97M-V, allowing for outer waters, and so needn't be its lowest without them, or in another method. Against 76 potentials that were measured, or follow from measured constants, ωB97M-V's values with no outer waters were 0.47 V off on average (83% of their mean size), with a mean error of +0.43. The other methods' average misses were: PBE0-D3(BJ) 0.36, r²SCAN-D4 0.27, LC-ωPBE-D3(BJ) 0.44, CCSD(T) 0.29 (on 12). Between like-charged cases that differ only in the ion or the ligand, the 104 changes were off by 29% of their measured mean size, and 99% of the 83 of 0.2 V or more had the right sign. Within one oxidation state, the 46 changes were off by 18% of their measured mean size, and 100% of the 35 of 0.2 V or more had the right sign. The check of ωB97M-V, whose marks were 0.3 V, 50% and 85%, was missed."], "members": [{"member": "q = +2", "note": "[TiCl₂(H₂O)₄]²⁺ + e⁻ ⇌ [TiCl₂(H₂O)₄]⁺.", "ωB97M-V": 1.66, "PBE0-D3(BJ)": 1.28, "r²SCAN-D4": 0.78, "LC-ωPBE-D3(BJ)": 1.65}, {"member": "q = 0", "note": "[TiOCl₂(H₂O)₃] + e⁻ ⇌ [TiCl₂(OH)₂(H₂O)₂]⁻. Its record lists a doubt.", "ωB97M-V": -0.13, "PBE0-D3(BJ)": -0.44, "r²SCAN-D4": -0.82, "LC-ωPBE-D3(BJ)": -0.27}, {"member": "q = −1", "note": "[TiOCl₂(OH)(H₂O)₂]⁻ + e⁻ ⇌ [TiCl₂(OH)₃(H₂O)]²⁻.", "ωB97M-V": -0.8, "PBE0-D3(BJ)": -1.1, "r²SCAN-D4": -1.49, "LC-ωPBE-D3(BJ)": -0.93}], "agreement": {"margin": 0.05, "all methods": {"on_each_member's_sign": {"agree": 3, "disagree": 0}, "on_each_pair's_order": {"agree": 3, "disagree": 0}}, "PBE0-D3(BJ) against ωB97M-V": {"on_each_member's_sign": {"agree": 3, "disagree": 0}, "on_each_pair's_order": {"agree": 3, "disagree": 0}, "mean_difference": -0.33, "mean_absolute_difference_as_percent_of_the_mean_size": 38.2, "mean_absolute_difference_in_changes_between_members_as_percent_of_their_mean_size": 3.3}, "r²SCAN-D4 against ωB97M-V": {"on_each_member's_sign": {"agree": 3, "disagree": 0}, "on_each_pair's_order": {"agree": 3, "disagree": 0}, "mean_difference": -0.753, "mean_absolute_difference_as_percent_of_the_mean_size": 87.3, "mean_absolute_difference_in_changes_between_members_as_percent_of_their_mean_size": 7.7}, "LC-ωPBE-D3(BJ) against ωB97M-V": {"on_each_member's_sign": {"agree": 3, "disagree": 0}, "on_each_pair's_order": {"agree": 3, "disagree": 0}, "mean_difference": -0.0933, "mean_absolute_difference_as_percent_of_the_mean_size": 10.8, "mean_absolute_difference_in_changes_between_members_as_percent_of_their_mean_size": 5.3}}}]}